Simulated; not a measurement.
{"formula": "PtCuAl", "space_group": "Fdd2", "property": "Bader charges", "method": {"name": "r²SCAN, with Bader's analysis of the density", "program": "our DFT code", "known_error": "In our tests on over 100 crystals, our DFT code's and VASP's mean charges of an element differed by 0.01 e in the median, and by about 0.3 e at most, in perchlorates, where our DFT code's match a calculation with all the electrons."}, "notes": ["A Bader charge is not an oxidation state: in a salt it's usually smaller, and in an alloy it also counts how the atoms share the space.", "Our own script averages the atoms' charges, and gives any maximum of the density on a bond between two like atoms of a non-metal or metalloid to those atoms.", "Electrons between the atoms, as in an electride, count as an atom's unless the density has a maximum there.", "The values leave out spin–orbit coupling."], "structure": {"cell": {"a": 4.696, "b": 8.809, "c": 7.837}, "sites": [["Pt", "8a", 0, 0, 0], ["Cu", "8a", 0, 0, 0.3355], ["Al", "8a", 0, 0, 0.6662]], "relaxed_in": "r²SCAN", "starting_structure": "a calculated one from the Alexandria database"}, "values": {"mean_charges_e": {"Pt": -1.86, "Cu": -0.18, "Al": 2.04}, "mean_basin_volumes_Å3": {"Pt": 22.5, "Cu": 12.5, "Al": 5.6}}, "ground_state": {"method": "r²SCAN", "program": "our DFT code", "energy_above_hull_meV_per_atom": 75, "magnetic_order": "none"}, "run_times": {"this_property": ["Our DFT code, r²SCAN single point with Bader charges (6 atoms, 1,215 k-points): 50 s on 4 vCPUs (Intel Xeon)."]}}